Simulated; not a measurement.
{"formula": "CaNi3", "space_group": "R-3m", "property": "plasma frequency and Fermi velocity", "method": {"name": "r²SCAN", "program": "The DFT code and BoltzTraP2 26.3.1", "known_error": "In our tests on 28 metals, its plasma frequencies missed the measured ones by 13% in the median and were mostly too high, most of all in the magnets Fe and FeSn, at 1.7 and 2.6 times the measured."}, "notes": ["BoltzTraP2 interpolated the bands from 2480 irreducible k-points. The sums over the Fermi surface are at 300 K, without spin–orbit coupling. The plasma frequency is Drude's, unscreened. All electrons are taken to have one mean free path λ, which isn't calculated. Correlations that make electrons heavier are left out.", "These are the figures of the magnetic order that is given, and can change much with that order.", "The remaining notes are on the crystal's structure and ground state.", "r²SCAN can give a metal moments that are too large, or that the real one lacks, and can choose the wrong order."], "structure": {"cell": {"a": 4.95, "c": 24.051}, "sites": [["Ca", "3a", 0, 0, 0], ["Ca", "6c", 0, 0, 0.1402], ["Ni", "3b", 0, 0, 0.5], ["Ni", "6c", 0, 0, 0.3322], ["Ni", "18h", 0.1654, 0.8346, 0.4137]], "relaxed_in": "r²SCAN", "starting_structure": "a calculated one from the Materials Project"}, "values": {"plasma_frequency_eV": 3.13, "rms_fermi_velocity_1e5_m_per_s": 2.79, "resistivity_times_mean_free_path_1e-16_ohm_m2": 15.8, "lowest_plasma_frequency_eV": 2.71, "highest_plasma_frequency_eV": 3.32, "resistivity_times_mean_free_path_along_best_axis_1e-16_ohm_m2": 14.4, "resistivity_times_mean_free_path_along_worst_axis_1e-16_ohm_m2": 19.5, "spin_polarisation_of_current_percent": 14}, "ground_state": {"method": "r²SCAN", "program": "dft", "energy_above_hull_meV_per_atom": 0, "magnetic_order": "ferromagnetic"}, "notes_on_the_results": {"notes": ["The plasma frequency is 3.32 eV in the ab plane and 2.71 along c, with a root mean square of 3.13.", "The resistivity times λ is 14.4 × 10⁻¹⁶ Ω m² in the ab plane and 19.5 along c, with a harmonic mean of 15.8.", "The mean plasma frequency is 2.36 eV for the majority spin and 2.05 eV for the minority spin, which add in squares. In these sums the two spins have 0.16 and 0.52 states per eV and atom, with root-mean-square velocities of 4.32 and 2.10 × 10⁵ m/s. With one relaxation time, the current's spin polarisation is 14%, in favour of the majority spin."]}, "run_times": {"this_property": ["r²SCAN single point with band energies, 16 runs (12 atoms, 512 k-points, spin-polarised): from 40 s (bands at 58 k-points) to 84 s (bands at 414 k-points) on 16 vCPUs (AMD EPYC), summing to 16 min.", "BoltzTraP2, band interpolation and Boltzmann transport, 5 runs (12 atoms, 21 bands): from 10 s (58 irreducible k-points) to 73 s (2,480 irreducible k-points) on 4 vCPUs, summing to 1.9 min.", "Together these used 4.5 vCPU-hours."]}}